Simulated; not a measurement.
{"formula": "BaO", "space_group": "Fm-3m", "property": "the optical frequencies, with the atoms that move in each", "method": {"name": "lattice dynamics at Γ, starting from the crystal as relaxed in vdW-DF2", "program": "VASP 6.6.1", "run_in": "vdW-DF2", "as_run": ["VASP calculated the vibrations at Γ from displacements in vdW-DF2, for the relaxed crystal."], "in_general": "The harmonic frequencies at the zone centre of the primitive cell are calculated in the ground state's own method and magnetic order, for a metal or an insulator. They leave out the longitudinal shift, anharmonicity and the rest of the zone, so they can't show that a crystal is stable. Against 15 or more crystals' measurements, r²SCAN's and HSE06's highest frequency was typically 2 or 3% off, more if soft. Our DFT code gives the force constants, or VASP the forces on displaced atoms, from which our own scripts take them. The scripts impose the crystal's symmetry and the acoustic sum rule, and find the modes."}, "notes": ["VASP calculated the vibrations at Γ from displacements in vdW-DF2, for the relaxed crystal."], "values": {"lowest_optical_vibration_at_Γ_in_cm⁻¹": 114, "highest_vibration_at_Γ_without_the_longitudinal_shift_in_cm⁻¹": 114}, "structure": {"cell": {"a": 5.668}, "sites": [["Ba", "4a", 0, 0, 0], ["O", "4b", 0.5, 0.5, 0.5]], "relaxed_in": "vdW-DF2", "starting_structure": "a measured one from the Crystallography Open Database"}, "notes_on_the_results": {"notes": ["Optical vibrations at Γ in cm⁻¹: 114 (×3). Its kinetic energy is 90% O and 10% Ba. In a polar crystal these are the transverse frequencies.", "Each element's frequency in cm⁻¹, if one of its atoms moved in every primitive cell, all in step, with the other atoms held, as a root mean square over sites and directions: Ba 37 and O 108. The root mean square of all the frequencies at Γ, with the three acoustic ones as zero, is 81 cm⁻¹."]}, "run_times": {"this_calculation": ["VASP, vdW-DF2 forces in one displaced cell for Γ phonons, 2 runs (2 atoms, 7×7×7 k-mesh): 27 to 30 s each on 16 vCPUs."]}}